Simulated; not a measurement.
{"formula": "MgPd2Al", "space_group": "P4/mmm", "property": "electric field gradients and quadrupole couplings", "method": {"name": "r²SCAN", "program": "our DFT code", "known_error": "In our tests on 74 crystals, 83 quadrupole couplings of various elements lay typically 10% from the measured ones, and within 25% four times in five, though small ones can be far off."}, "notes": ["The gradients are for atoms at rest. Vzz is the tensor's principal value of largest size. A coupling is the size of eQVzz/h, for the isotope's tabulated quadrupole moment Q (Stone, IAEA, INDC(NDS)-0833, 2021).", "The gradient at Pd is what is left of large parts that cancel. In our repeats of gradients over 0.3 × 10²¹ V/m² that passed our other checks, our DFT code's and VASP's sizes differed by over a quarter at 3 of 36 sites of Pd and 12 of 55 of Pt."], "caution": "Some of these results are doubtful; see the notes after them.", "values": {"sites": {"Mg": {"Vzz_1e21_V_per_m2": 0.03}, "Pd": {"Vzz_1e21_V_per_m2": 2.36, "asymmetry": 0.47, "isotope": "105Pd", "quadrupole_coupling_size_MHz": 37.7, "highest_NQR_line_MHz": 10.9}, "Al": {"Vzz_1e21_V_per_m2": 0.68, "asymmetry": 0.0, "Vzz_axis": "along c", "isotope": "27Al", "quadrupole_coupling_size_MHz": 2.4, "highest_NQR_line_MHz": 0.721}}}, "structure": {"cell": {"a": 4.404, "c": 3.055}, "sites": [["Mg", "1a", 0, 0, 0], ["Pd", "2e", 0, 0.5, 0.5], ["Al", "1c", 0.5, 0.5, 0]], "relaxed_in": "r²SCAN", "starting_structure": "a calculated one from the Alexandria database"}, "ground_state": {"method": "r²SCAN", "program": "our DFT code", "energy_above_hull_meV_per_atom": 10, "magnetic_order": "none"}, "notes_on_the_results": {"notes": ["By Löwdin's projections, Al's p orbital along the axis of Vzz holds 0.75 electrons, and the two across it 0.92 each on average. These counts move charge from anions to cations, so they compare only between sites with like neighbours, and to about 0.03 electron. In our tests an imbalance of under 0.2 electron followed the gradient poorly.", "At Mg and Pd, a coarser mesh of k-points may change the gradient by up to a quarter, or by 0.04 × 10²¹ V/m² where it is small.", "At Mg the asymmetry comes out as 0.00, and 25Mg's coupling and highest NQR line as 0.163 and 0.049 MHz. Only Vzz is given as a value, and it shows only that the gradient is near zero, since in a metal so small a one may be mostly the k-mesh's noise.", "The remaining notes are on the crystal's structure and ground state.", "The crystal lies 10 meV per atom above another structure of this formula, one from Alexandria in space group P4/mmm too but with its atoms arranged differently."]}, "run_times": {"this_property": ["Our DFT code, r²SCAN single point with electric field gradients (4 atoms, 16,200 k-points): 18 s on 16 vCPUs (Intel Xeon).", "Our DFT code, r²SCAN single point with electric field gradients (4 atoms, 6,422 k-points): 23 s on 4 vCPUs (Intel Xeon).", "Our DFT code, r²SCAN single point (4 atoms, 3,564 k-points): 26 s on 4 vCPUs (Intel Xeon).", "Together these used 8.1 vCPU-minutes."]}}